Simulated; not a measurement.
{"series": "Permittivity and gap: rutile TiO₂ with n times 1 Er for Ti and 1 Ta for Ti, in the lowest arrangement found, stress-free", "what_changes": "the share", "about": "These values are gathered from the members' own records, and the series may have further members that aren't given here. A pair of members is compared in the methods that have both. The methods disagree on it if two put it in opposite orders, each by more than any stated margin, and it's otherwise too close to tell if one is within that margin. Signs are counted likewise. A percentage is null where the mean size is within the margin. Agreement between methods doesn't show that they're right.", "quantities": [{"quantity": "1000 over the mean static permittivity", "methods_and_checks": [{"for": ["n = 0"], "about": "DFT in VASP at 0 K, in small ordered cells, from structures that the learned potential PET-MAD proposed. Each functional has its own relaxations. A ferroelectric cell's permittivity is that of one frozen domain. So a dopant or strain that makes it more polar can lower it here, and yet raise it at room temperature, by bringing the Curie point nearer. No such permittivity has a check against measurements. Of the checks against measurements that bear on such cells, r²SCAN+rVV10 passed 1 and missed 2, as the members' records say. Undoped rutile TiO₂ is much too soft here. Its permittivity in r²SCAN+rVV10 is about 270 along a and 440 along c, against a measured 90 and 167 at room temperature, and 115 and 251 at 4 K (Samara and Peercy). So it probably turns polar too readily with strain or dopants. In PBEsol even the stress-free crystal distorts, by its vibration at (½, ½, ¼), which the real one doesn't."}, {"for": ["n = 1 in 16 formula units, Ti₁₄ErTaO₃₂", "n = 1 in 8 formula units, Ti₆ErTaO₁₆"], "about": "DFT in VASP at 0 K, in small ordered cells, from structures that the learned potential PET-MAD proposed. Each functional has its own relaxations. A ferroelectric cell's permittivity is that of one frozen domain. So a dopant or strain that makes it more polar can lower it here, and yet raise it at room temperature, by bringing the Curie point nearer. No such permittivity has a check against measurements. Of the checks against measurements that bear on such cells, r²SCAN+rVV10 passed 1 and missed 3, as the members' records say. It missed the check of changes with doping and alloying. A doped cell is one arrangement in one shape of cell, either of which can decide the sign of a change. Undoped rutile TiO₂ is much too soft here. Its permittivity in r²SCAN+rVV10 is about 270 along a and 440 along c, against a measured 90 and 167 at room temperature, and 115 and 251 at 4 K (Samara and Peercy). So it probably turns polar too readily with strain or dopants. In PBEsol even the stress-free crystal distorts, by its vibration at (½, ½, ¼), which the real one doesn't."}], "members": [{"member": "n = 0", "note": "Its own record lists a doubt.", "LDA": 4.1}, {"member": "n = 1 in 16 formula units, Ti₁₄ErTaO₃₂", "note": "By formal charges, its ions' shifts give a polarisation in µC/cm² of 7.2 in r²SCAN+rVV10, 13 in PBEsol and 2.5 in the LDA. Its own record lists a doubt.", "LDA": 1.5}, {"member": "n = 1 in 8 formula units, Ti₆ErTaO₁₆", "note": "As the cell repeats, its added Er and Ta atoms form endless rows of sites under 4.7 Å apart. By formal charges, its ions' shifts give a polarisation in µC/cm² of 3.5 in r²SCAN+rVV10, 4.5 in PBEsol and 3 in the LDA. Its own record lists a doubt.", "LDA": 8.5}], "agreement": {"margin": 0.3, "all methods": {"on_each_member's_sign": {"agree": 3, "disagree": 0}, "on_each_pair's_order": {"agree": 1, "disagree": 1, "too_close_to_tell": 1}}}}, {"quantity": "the permittivity between fields of ±1 MV/cm along the most polarisable axis", "methods_and_checks": [{"for": ["n = 0"], "about": "DFT in VASP at 0 K, in small ordered cells, from structures that the learned potential PET-MAD proposed. Each functional has its own relaxations. Of the checks against measurements that bear on such cells, r²SCAN+rVV10 passed none and missed 1, as the members' records say."}, {"for": ["n = 1 in 16 formula units, Ti₁₄ErTaO₃₂", "n = 1 in 8 formula units, Ti₆ErTaO₁₆"], "about": "DFT in VASP at 0 K, in small ordered cells, from structures that the learned potential PET-MAD proposed. Each functional has its own relaxations. Of the checks against measurements that bear on such cells, r²SCAN+rVV10 passed none and missed 1, as the members' records say. A doped cell is one arrangement in one shape of cell, either of which can decide the sign of a change."}], "members": [{"member": "n = 0", "note": "Its own record lists a doubt.", "LDA": 272.0}, {"member": "n = 1 in 16 formula units, Ti₁₄ErTaO₃₂", "note": "Its own record lists a doubt.", "LDA": 191.0}, {"member": "n = 1 in 8 formula units, Ti₆ErTaO₁₆", "note": "As the cell repeats, its added Er and Ta atoms form endless rows of sites under 4.7 Å apart. Its own record lists a doubt.", "LDA": 116.0}], "agreement": {"margin": 8.2, "all methods": {"on_each_member's_sign": {"agree": 3, "disagree": 0}, "on_each_pair's_order": {"agree": 3, "disagree": 0}}}}, {"quantity": "the gap, in eV", "methods_and_checks": [{"for": ["n = 0"], "about": "DFT in VASP at 0 K, in small ordered cells, from structures that the learned potential PET-MAD proposed. Each functional has its own relaxations, but for the hybrids and any G₀W₀, which are on the r²SCAN+rVV10 structures. Of the checks against measurements that bear on such cells, HSE06 passed 1 and missed none, as the members' records say."}, {"for": ["n = 1 in 16 formula units, Ti₁₄ErTaO₃₂", "n = 1 in 8 formula units, Ti₆ErTaO₁₆"], "about": "DFT in VASP at 0 K, in small ordered cells, from structures that the learned potential PET-MAD proposed. Each functional has its own relaxations, but for the hybrids and any G₀W₀, which are on the r²SCAN+rVV10 structures. Of the checks against measurements that bear on such cells, HSE06 passed 1 and missed none, as the members' records say. A doped cell is one arrangement in one shape of cell, either of which can decide the sign of a change."}], "members": [{"member": "n = 0", "note": "Its own record lists a doubt.", "LDA": 1.84, "HSE06": 3.4, "dielectric-dependent hybrid": 3.0, "G₀W₀": 3.56}, {"member": "n = 1 in 16 formula units, Ti₁₄ErTaO₃₂", "note": "Its own record lists a doubt.", "LDA": 1.79, "HSE06": 3.37, "dielectric-dependent hybrid": 3.07}, {"member": "n = 1 in 8 formula units, Ti₆ErTaO₁₆", "note": "As the cell repeats, its added Er and Ta atoms form endless rows of sites under 4.7 Å apart. Its own record lists a doubt.", "LDA": 2.01, "HSE06": 3.6, "dielectric-dependent hybrid": 3.4}], "agreement": {"margin": 0.02, "all methods": {"on_each_member's_sign": {"agree": 3, "disagree": 0}, "on_each_pair's_order": {"agree": 2, "disagree": 1}}}}]}